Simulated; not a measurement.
{"material": "amorphous Hf₀.₈Al₀.₂O₁.₉ on InP", "family": "amorphous insulators on silicon, germanium and other cubic channels", "design": {"channel": "InP", "host": "Hf", "guest": "Al", "share": 0.2, "nitrogen": 0}, "what": "one periodic stack of amorphous Hf₀.₈Al₀.₂O₁.₉ and InP(001), with two interfaces", "formula": "Al10Hf40In48O107P40", "method": "A stack is periodic, with two abrupt interfaces on InP(001), and has no native oxide, interlayer, hydrogen or fixed charge. Both of the channel's faces end in In. The insulator has just enough extra anions to take the electrons of the faces' cut bonds. The insulator was melted and quenched between the faces by the learned potential PET-MAD, with every mass set to 25 u, under restraints that keep the channel whole, its back bonds free of anions, the anions apart and the film unpolarised. Then r²SCAN relaxed it for up to about eight steps at one k-point, with the channel's inner planes held, and lined up the two sides by the potentials at their atoms. The insulator's edges are medians over 6 cells of the glass alone, which PET-MAD quenched and r²SCAN relaxed. They are from PBE0 with 1/ε∞ of exact exchange, in one snapshot of PET-MAD's zero-point and 300 K vibrations. The channel's edges are HSE06's at r²SCAN's lattice, with the valence edge raised as spin–orbit coupling raises r²SCAN's. The code is our DFT code, but for the channel's lattice and spin–orbit shift and the glass's ε∞, which are VASP's.", "check_against_measurements": {"summary": "This method failed its check, against internal photoemission from one group on 12 channels and photoemission from seven groups on silicon. Between channels, a change in the insulator's conduction edge over the channel's valence edge was 0.68 eV off (root mean square), where 0.5 was allowed and predicting no change gives 0.70. A change of insulator was 0.69 eV off for electrons, against 0.64, and 0.87 for holes, against 0.92. Without silica, both were about twice as far off as predicting no change. Against internal photoemission, the conduction edges of insulators other than silica lay 0.5 eV too low on silicon, on average, and 0.5 eV too high on germanium. Barriers for holes were 0.7 eV too high on average, and Al₂O₃'s and HfO₂'s on silicon 0.9 to 2.3 eV too high. Nine of the alloy channels weren't compared, SiGe among them. The channel's gap, which the barrier for electrons subtracts, is unchecked, as are the density, the permittivity and the bonds.", "properties": {}}, "caveats": ["The potential feels no long-range field, and it sets where the ions near the interface end up, and so the interface's dipole. Melting eight pairs again in r²SCAN moved their mean barriers by up to 0.7 eV, and the standard errors leave that out.", "A stack has a gap if r²SCAN gives it over 0.3 eV at its one k-point. The others are averaged in, and the mean is unsound if they are the majority.", "By our own rule, a cell is partly crystallised if its cations' strongest Bragg peak is over half a perfect crystal's. Glassy ones have 0.15 to 0.4 of it, and some lie between.", "The hybrid's gaps of these glasses can miss those of real films by about 2 eV either way. Silica's is 9.9 eV against a measured 8.9 (Afanas'ev and Stesmans, 2000)."], "this_stack": {"electron_barrier_ev": 2.696, "hole_barrier_ev": 2.364, "r2scan_gap_at_one_k_point_ev": 1.751}, "mean_of_all_stacks": {"electron_barrier_ev": 2.784, "hole_barrier_ev": 2.277, "percent_with_a_gap": 100.0}, "partly_crystallised": false, "strongest_bragg_peak_of_the_cations": 0.17, "mean_atom_of_the_channel_faces": {"bonds_to_insulator_anions": 2.438, "bonds_to_insulator_cations": 0.188, "bonds_along_the_face": 0.0, "share_with_under_four_bonds": 0.0}, "largest_force_left_ev_angstrom": 0.07, "quench_ps": 13.8, "structure_from_learned_potential": {"lattice_angstrom": [[11.81, 0.0, 0.0], [0.0, 11.81, 0.0], [0.0, 0.0, 31.313]], "sites_fractional": [["In", 0.9913, 0.9657, 0.4711], ["In", 0.1972, 0.2233, 0.4651], ["In", 0.9626, 0.5028, 0.4876], ["In", 0.2973, 0.7719, 0.4811], ["In", 0.5119, 0.0286, 0.4717], ["In", 0.775, 0.2582, 0.463], ["In", 0.5342, 0.5003, 0.4748], ["In", 0.7411, 0.7664, 0.4724], ["P", 0.1013, 0.3839, 0.4276], ["P", 0.3672, 0.1333, 0.4263], ["P", 0.14, 0.8562, 0.4281], ["P", 0.3811, 0.6149, 0.4326], ["P", 0.6318, 0.3738, 0.4218], ["P", 0.8903, 0.1135, 0.4229], ["P", 0.6189, 0.8862, 0.425], ["P", 0.8712, 0.6283, 0.4288], ["In", 0.0018, 0.2511, 0.3757], ["In", 0.2486, 0.9956, 0.3791], ["In", 0.0023, 0.7448, 0.3796], ["In", 0.2454, 0.4975, 0.381], ["In", 0.4978, 0.2507, 0.3772], ["In", 0.7508, 0.0015, 0.377], ["In", 0.4975, 0.747, 0.3796], ["In", 0.7549, 0.506, 0.3773], ["P", 0.125, 0.125, 0.33], ["P", 0.375, 0.375, 0.33], ["P", 0.125, 0.625, 0.33], ["P", 0.375, 0.875, 0.33], ["P", 0.625, 0.125, 0.33], ["P", 0.875, 0.375, 0.33], ["P", 0.625, 0.625, 0.33], ["P", 0.875, 0.875, 0.33], ["In", 0.0, 0.0, 0.2829], ["In", 0.25, 0.25, 0.2829], ["In", 0.0, 0.5, 0.2829], ["In", 0.25, 0.75, 0.2829], ["In", 0.5, 0.0, 0.2829], ["In", 0.75, 0.25, 0.2829], ["In", 0.5, 0.5, 0.2829], ["In", 0.75, 0.75, 0.2829], ["P", 0.125, 0.375, 0.2357], ["P", 0.375, 0.125, 0.2357], ["P", 0.125, 0.875, 0.2357], ["P", 0.375, 0.625, 0.2357], ["P", 0.625, 0.375, 0.2357], ["P", 0.875, 0.125, 0.2357], ["P", 0.625, 0.875, 0.2357], ["P", 0.875, 0.625, 0.2357], ["In", 0.0, 0.25, 0.1886], ["In", 0.25, 0.0, 0.1886], ["In", 0.0, 0.75, 0.1886], ["In", 0.25, 0.5, 0.1886], ["In", 0.5, 0.25, 0.1886], ["In", 0.75, 0.0, 0.1886], ["In", 0.5, 0.75, 0.1886], ["In", 0.75, 0.5, 0.1886], ["P", 0.125, 0.125, 0.1414], ["P", 0.375, 0.375, 0.1414], ["P", 0.125, 0.625, 0.1414], ["P", 0.375, 0.875, 0.1414], ["P", 0.625, 0.125, 0.1414], ["P", 0.875, 0.375, 0.1414], ["P", 0.625, 0.625, 0.1414], ["P", 0.875, 0.875, 0.1414], ["In", 0.0058, 0.9959, 0.0935], ["In", 0.2588, 0.241, 0.0952], ["In", 0.9917, 0.5123, 0.0933], ["In", 0.2456, 0.7553, 0.0914], ["In", 0.4924, 0.0039, 0.0933], ["In", 0.7457, 0.2515, 0.0978], ["In", 0.4958, 0.5039, 0.0948], ["In", 0.7567, 0.7435, 0.0916], ["P", 0.1209, 0.3694, 0.0546], ["P", 0.3896, 0.1414, 0.0425], ["P", 0.1274, 0.8836, 0.0388], ["P", 0.3696, 0.6252, 0.0445], ["P", 0.6375, 0.3874, 0.053], ["P", 0.863, 0.1176, 0.0521], ["P", 0.6115, 0.863, 0.049], ["P", 0.8862, 0.635, 0.0382], ["In", 0.9703, 0.269, 0.0136], ["In", 0.2693, 0.0108, 0.996], ["In", 0.9924, 0.7876, 0.9809], ["In", 0.2533, 0.4733, 0.0061], ["In", 0.5366, 0.2873, 0.9931], ["In", 0.7338, 0.9928, 0.006], ["In", 0.5329, 0.7094, 0.9996], ["In", 0.7695, 0.4808, 0.9962], ["O", 0.1868, 0.9038, 0.6443], ["Al", 0.4038, 0.9737, 0.5546], ["O", 0.8087, 0.0467, 0.7046], ["O", 0.1058, 0.707, 0.9405], ["Hf", 0.5411, 0.0936, 0.9202], ["O", 0.2212, 0.4321, 0.7718], ["O", 0.4945, 0.7278, 0.9364], ["O", 0.5673, 0.4571, 0.539], ["O", 0.0813, 0.6791, 0.6193], ["Hf", 0.8846, 0.7427, 0.5578], ["O", 0.6222, 0.5358, 0.6996], ["O", 0.5866, 0.8673, 0.832], ["O", 0.6484, 0.4604, 0.8691], ["O", 0.4528, 0.0159, 0.8713], ["Hf", 0.7674, 0.5761, 0.6588], ["O", 0.5962, 0.4158, 0.7724], ["O", 0.6208, 0.9305, 0.9177], ["Hf", 0.7918, 0.8848, 0.9114], ["O", 0.5467, 0.0588, 0.7745], ["O", 0.384, 0.9091, 0.5041], ["O", 0.1795, 0.4667, 0.6035], ["O", 0.825, 0.8511, 0.8459], ["O", 0.7009, 0.3412, 0.9592], ["Hf", 0.0789, 0.4359, 0.8109], ["O", 0.2511, 0.6238, 0.8578], ["O", 0.8069, 0.628, 0.7999], ["O", 0.8391, 0.0498, 0.5428], ["O", 0.1741, 0.0134, 0.9363], ["O", 0.1207, 0.0703, 0.4961], ["Hf", 0.0295, 0.3602, 0.9191], ["Hf", 0.6544, 0.6173, 0.5593], ["O", 0.8582, 0.3618, 0.5082], ["Hf", 0.7152, 0.0935, 0.757], ["O", 0.7475, 0.2323, 0.8039], ["O", 0.52, 0.0569, 0.5397], ["O", 0.5032, 0.6761, 0.8577], ["Hf", 0.2358, 0.0789, 0.6391], ["Hf", 0.5081, 0.5749, 0.7499], ["Hf", 0.7343, 0.152, 0.6585], ["O", 0.2613, 0.0873, 0.8566], ["O", 0.9326, 0.3831, 0.7855], ["O", 0.895, 0.8438, 0.5013], ["O", 0.2813, 0.0466, 0.573], ["O", 0.4156, 0.4415, 0.7258], ["O", 0.2673, 0.0149, 0.7094], ["Hf", 0.4015, 0.0828, 0.8139], ["O", 0.9859, 0.3247, 0.5835], ["Al", 0.0571, 0.8522, 0.7305], ["O", 0.18, 0.7717, 0.7265], ["Hf", 0.3787, 0.3489, 0.7775], ["Hf", 0.5316, 0.8775, 0.7686], ["O", 0.0651, 0.0834, 0.5877], ["O", 0.5161, 0.6508, 0.5884], ["O", 0.7024, 0.9075, 0.7541], ["Hf", 0.3428, 0.367, 0.9186], ["Al", 0.3994, 0.7344, 0.5934], ["O", 0.8216, 0.0528, 0.913], ["Hf", 0.0609, 0.5089, 0.6546], ["O", 0.7243, 0.7725, 0.5407], ["O", 0.8909, 0.277, 0.8787], ["O", 0.6433, 0.2002, 0.8848], ["O", 0.9815, 0.8618, 0.682], ["O", 0.7804, 0.6856, 0.6104], ["O", 0.1879, 0.4101, 0.9456], ["Hf", 0.5495, 0.3673, 0.595], ["O", 0.8795, 0.0938, 0.6269], ["Hf", 0.5703, 0.3653, 0.7014], ["Al", 0.3881, 0.5781, 0.8518], ["O", 0.0457, 0.4629, 0.8715], ["O", 0.1904, 0.2534, 0.5315], ["O", 0.9288, 0.4059, 0.97], ["O", 0.4563, 0.8754, 0.5925], ["O", 0.6847, 0.8563, 0.6622], ["O", 0.0955, 0.1192, 0.6781], ["Hf", 0.3069, 0.8317, 0.6903], ["O", 0.4664, 0.8915, 0.7057], ["O", 0.2822, 0.3327, 0.8589], ["O", 0.8084, 0.8499, 0.9746], ["O", 0.8506, 0.2825, 0.6572], ["O", 0.4751, 0.2526, 0.8218], ["O", 0.962, 0.8704, 0.5939], ["Hf", 0.6864, 0.1143, 0.5494], ["O", 0.3658, 0.6673, 0.7346], ["Hf", 0.9206, 0.2039, 0.8155], ["Hf", 0.7774, 0.2224, 0.9231], ["O", 0.0676, 0.588, 0.7818], ["O", 0.0759, 0.8276, 0.8445], ["Hf", 0.1715, 0.748, 0.8854], ["Hf", 0.7024, 0.7346, 0.8271], ["O", 0.5878, 0.7112, 0.7743], ["Al", 0.0592, 0.8263, 0.635], ["Hf", 0.6261, 0.3335, 0.8275], ["Al", 0.9303, 0.0154, 0.5839], ["O", 0.3897, 0.3224, 0.5878], ["O", 1.0, 0.0656, 0.851], ["O", 0.4299, 0.5009, 0.8991], ["O", 0.6913, 0.481, 0.6073], ["Al", 0.1898, 0.2166, 0.8559], ["O", 0.3382, 0.7294, 0.644], ["O", 0.0342, 0.6864, 0.5314], ["O", 0.4209, 0.5072, 0.8049], ["O", 0.9402, 0.805, 0.7618], ["O", 0.8507, 0.0515, 0.794], ["O", 0.6377, 0.581, 0.9699], ["O", 0.904, 0.5001, 0.628], ["Al", 0.1653, 0.1111, 0.5469], ["O", 0.7264, 0.2499, 0.7208], ["O", 0.3801, 0.9304, 0.7902], ["O", 0.404, 0.0396, 0.6465], ["O", 0.316, 0.2175, 0.6769], ["O", 0.4438, 0.2326, 0.9322], ["O", 0.6116, 0.2739, 0.648], ["O", 0.3977, 0.3995, 0.9813], ["O", 0.8419, 0.5616, 0.5438], ["O", 0.093, 0.2551, 0.8166], ["Al", 0.1304, 0.3544, 0.566], ["Hf", 0.1396, 0.1199, 0.7401], ["O", 0.7063, 0.2737, 0.5712], ["Hf", 0.1515, 0.6165, 0.5643], ["O", 0.3964, 0.0031, 0.9474], ["O", 0.6267, 0.6363, 0.494], ["O", 0.8157, 0.6968, 0.7035], ["Hf", 0.8328, 0.405, 0.573], ["O", 0.9489, 0.1877, 0.9548], ["O", 0.2256, 0.4919, 0.6818], ["O", 0.3112, 0.8505, 0.8895], ["Hf", 0.2097, 0.5838, 0.7348], ["Hf", 0.4246, 0.1024, 0.7084], ["O", 0.6478, 0.1228, 0.9707], ["O", 0.2929, 0.7059, 0.551], ["O", 0.0355, 0.3518, 0.6818], ["O", 0.0777, 0.9761, 0.7629], ["O", 0.4801, 0.2472, 0.7342], ["O", 0.1153, 0.2174, 0.9042], ["O", 0.654, 0.053, 0.6105], ["O", 0.1774, 0.251, 0.6154], ["Hf", 0.4931, 0.8383, 0.8868], ["Hf", 0.8047, 0.8694, 0.7034], ["O", 0.47, 0.4258, 0.6496], ["O", 0.8503, 0.4892, 0.7136], ["O", 0.9822, 0.195, 0.7493], ["Al", 0.2987, 0.9988, 0.9019], ["Hf", 0.0124, 0.0632, 0.915], ["Hf", 0.8915, 0.3267, 0.7204], ["Hf", 0.309, 0.3644, 0.6419], ["Hf", 0.9113, 0.6201, 0.7516], ["Hf", 0.5546, 0.9456, 0.643], ["O", 0.0493, 0.6078, 0.7041], ["O", 0.1023, 0.4741, 0.5301], ["O", 0.7044, 0.7124, 0.8913], ["O", 0.5914, 0.0718, 0.6907], ["Hf", 0.9606, 0.9186, 0.8149], ["O", 0.658, 0.1428, 0.4874], ["O", 0.9697, 0.8985, 0.9238], ["Hf", 0.5914, 0.584, 0.9076], ["Hf", 0.0036, 0.2174, 0.6355], ["O", 0.2927, 0.175, 0.7718]]}, "structure_after_r2scan": {"lattice_angstrom": [[11.81, 0.0, 0.0], [0.0, 11.81, 0.0], [0.0, 0.0, 31.313]], "sites_fractional": [["In", 0.9831, 0.9746, 0.4733], ["In", 0.196, 0.2251, 0.4642], ["In", 0.9655, 0.5055, 0.4871], ["In", 0.2932, 0.7789, 0.48], ["In", 0.5128, 0.0314, 0.4705], ["In", 0.7745, 0.2621, 0.4625], ["In", 0.5322, 0.5023, 0.474], ["In", 0.741, 0.766, 0.4711], ["P", 0.1017, 0.3865, 0.427], ["P", 0.3668, 0.1359, 0.4258], ["P", 0.1351, 0.8633, 0.4291], ["P", 0.3784, 0.6187, 0.4326], ["P", 0.6303, 0.3752, 0.4211], ["P", 0.8894, 0.1177, 0.4222], ["P", 0.6186, 0.8878, 0.4241], ["P", 0.8725, 0.6288, 0.4282], ["In", 0.0034, 0.2528, 0.3755], ["In", 0.2483, 0.9959, 0.3795], ["In", 0.0041, 0.7465, 0.3802], ["In", 0.2464, 0.4986, 0.3809], ["In", 0.4981, 0.2507, 0.3769], ["In", 0.7516, 0.0025, 0.3769], ["In", 0.4977, 0.7473, 0.3798], ["In", 0.756, 0.5066, 0.3775], ["P", 0.125, 0.125, 0.33], ["P", 0.375, 0.375, 0.33], ["P", 0.125, 0.625, 0.33], ["P", 0.375, 0.875, 0.33], ["P", 0.625, 0.125, 0.33], ["P", 0.875, 0.375, 0.33], ["P", 0.625, 0.625, 0.33], ["P", 0.875, 0.875, 0.33], ["In", 0.0, 0.0, 0.2829], ["In", 0.25, 0.25, 0.2829], ["In", 0.0, 0.5, 0.2829], ["In", 0.25, 0.75, 0.2829], ["In", 0.5, 0.0, 0.2829], ["In", 0.75, 0.25, 0.2829], ["In", 0.5, 0.5, 0.2829], ["In", 0.75, 0.75, 0.2829], ["P", 0.125, 0.375, 0.2357], ["P", 0.375, 0.125, 0.2357], ["P", 0.125, 0.875, 0.2357], ["P", 0.375, 0.625, 0.2357], ["P", 0.625, 0.375, 0.2357], ["P", 0.875, 0.125, 0.2357], ["P", 0.625, 0.875, 0.2357], ["P", 0.875, 0.625, 0.2357], ["In", 0.0, 0.25, 0.1886], ["In", 0.25, 0.0, 0.1886], ["In", 0.0, 0.75, 0.1886], ["In", 0.25, 0.5, 0.1886], ["In", 0.5, 0.25, 0.1886], ["In", 0.75, 0.0, 0.1886], ["In", 0.5, 0.75, 0.1886], ["In", 0.75, 0.5, 0.1886], ["P", 0.125, 0.125, 0.1414], ["P", 0.375, 0.375, 0.1414], ["P", 0.125, 0.625, 0.1414], ["P", 0.375, 0.875, 0.1414], ["P", 0.625, 0.125, 0.1414], ["P", 0.875, 0.375, 0.1414], ["P", 0.625, 0.625, 0.1414], ["P", 0.875, 0.875, 0.1414], ["In", 0.0059, 0.9959, 0.0933], ["In", 0.2582, 0.2422, 0.0945], ["In", 0.9925, 0.5114, 0.0925], ["In", 0.2453, 0.7557, 0.0912], ["In", 0.4919, 0.0048, 0.0927], ["In", 0.7457, 0.2512, 0.0975], ["In", 0.4954, 0.504, 0.0945], ["In", 0.7569, 0.7434, 0.0909], ["P", 0.1209, 0.3689, 0.0522], ["P", 0.3913, 0.1442, 0.0409], ["P", 0.1278, 0.8843, 0.0376], ["P", 0.3687, 0.6251, 0.0436], ["P", 0.6366, 0.3869, 0.0522], ["P", 0.8617, 0.1164, 0.0513], ["P", 0.6101, 0.862, 0.0479], ["P", 0.8866, 0.6344, 0.0366], ["In", 0.9691, 0.2669, 0.0121], ["In", 0.27, 0.0122, 0.9948], ["In", 0.9952, 0.7862, 0.9792], ["In", 0.2528, 0.4748, 0.0037], ["In", 0.536, 0.2908, 0.9912], ["In", 0.734, 0.9905, 0.0049], ["In", 0.5309, 0.7087, 0.9981], ["In", 0.7678, 0.4791, 0.9951], ["O", 0.1873, 0.9041, 0.6424], ["Al", 0.4072, 0.9766, 0.5531], ["O", 0.809, 0.0455, 0.7021], ["O", 0.11, 0.7054, 0.9391], ["Hf", 0.5418, 0.0929, 0.9191], ["O", 0.2229, 0.429, 0.7691], ["O", 0.492, 0.7262, 0.9347], ["O", 0.5717, 0.4566, 0.5375], ["O", 0.081, 0.6802, 0.6176], ["Hf", 0.8867, 0.7418, 0.5563], ["O", 0.6238, 0.5349, 0.698], ["O", 0.5877, 0.8657, 0.8306], ["O", 0.6482, 0.4605, 0.8669], ["O", 0.4555, 0.0159, 0.8698], ["Hf", 0.7687, 0.5761, 0.6574], ["O", 0.5941, 0.4133, 0.7714], ["O", 0.6214, 0.9286, 0.9161], ["Hf", 0.7916, 0.8828, 0.9099], ["O", 0.5475, 0.0586, 0.7725], ["O", 0.3842, 0.9144, 0.5023], ["O", 0.1821, 0.4697, 0.6021], ["O", 0.8258, 0.8484, 0.8442], ["O", 0.6973, 0.3414, 0.9568], ["Hf", 0.0819, 0.4314, 0.8089], ["O", 0.2518, 0.6254, 0.8554], ["O", 0.806, 0.6271, 0.7976], ["O", 0.8493, 0.0487, 0.5387], ["O", 0.1748, 0.0132, 0.9346], ["O", 0.1199, 0.0744, 0.4955], ["Hf", 0.0294, 0.3591, 0.9176], ["Hf", 0.6556, 0.6172, 0.5579], ["O", 0.8601, 0.3637, 0.5071], ["Hf", 0.7163, 0.0926, 0.7552], ["O", 0.7486, 0.2312, 0.8011], ["O", 0.5245, 0.0588, 0.5383], ["O", 0.5045, 0.6752, 0.856], ["Hf", 0.2379, 0.0768, 0.6378], ["Hf", 0.5082, 0.5752, 0.7478], ["Hf", 0.7363, 0.1513, 0.6565], ["O", 0.2635, 0.0876, 0.8552], ["O", 0.9353, 0.3801, 0.7838], ["O", 0.8953, 0.8401, 0.4992], ["O", 0.2852, 0.0493, 0.5715], ["O", 0.4179, 0.4411, 0.7234], ["O", 0.2679, 0.0135, 0.7077], ["Hf", 0.4035, 0.0825, 0.8126], ["O", 0.9888, 0.3257, 0.5818], ["Al", 0.0574, 0.8521, 0.7289], ["O", 0.1793, 0.7714, 0.7245], ["Hf", 0.3816, 0.3488, 0.7754], ["Hf", 0.5333, 0.8768, 0.7673], ["O", 0.0696, 0.0839, 0.5868], ["O", 0.5153, 0.6522, 0.5852], ["O", 0.7038, 0.9072, 0.7526], ["Hf", 0.3423, 0.3666, 0.9164], ["Al", 0.4004, 0.738, 0.5914], ["O", 0.8234, 0.0501, 0.9099], ["Hf", 0.0632, 0.5096, 0.6531], ["O", 0.7259, 0.7719, 0.5392], ["O", 0.8901, 0.2726, 0.8767], ["O", 0.6449, 0.1985, 0.883], ["O", 0.9821, 0.8624, 0.6803], ["O", 0.7809, 0.6847, 0.6087], ["O", 0.1873, 0.4074, 0.9434], ["Hf", 0.551, 0.3653, 0.5935], ["O", 0.8808, 0.0963, 0.6236], ["Hf", 0.5737, 0.3641, 0.7], ["Al", 0.3886, 0.5786, 0.8496], ["O", 0.0444, 0.4579, 0.8692], ["O", 0.194, 0.2562, 0.5301], ["O", 0.9252, 0.4025, 0.9675], ["O", 0.4599, 0.8774, 0.5904], ["O", 0.6857, 0.8542, 0.6613], ["O", 0.0992, 0.1226, 0.6768], ["Hf", 0.3096, 0.8306, 0.6897], ["O", 0.4696, 0.8895, 0.7044], ["O", 0.2789, 0.3332, 0.8566], ["O", 0.8096, 0.8505, 0.973], ["O", 0.8522, 0.2825, 0.6553], ["O", 0.4762, 0.2524, 0.8202], ["O", 0.9645, 0.8714, 0.5919], ["Hf", 0.693, 0.1109, 0.5477], ["O", 0.3659, 0.6685, 0.7317], ["Hf", 0.9207, 0.2008, 0.8143], ["Hf", 0.7775, 0.2202, 0.9225], ["O", 0.0683, 0.5838, 0.7802], ["O", 0.0776, 0.8254, 0.8422], ["Hf", 0.1738, 0.7489, 0.8838], ["Hf", 0.7028, 0.7326, 0.8261], ["O", 0.5883, 0.7106, 0.7724], ["Al", 0.0601, 0.827, 0.6335], ["Hf", 0.6281, 0.3308, 0.8265], ["Al", 0.9353, 0.0162, 0.5821], ["O", 0.3903, 0.3254, 0.5857], ["O", 0.0017, 0.0622, 0.849], ["O", 0.4292, 0.4997, 0.8962], ["O", 0.6928, 0.4797, 0.6056], ["Al", 0.1892, 0.2149, 0.8541], ["O", 0.3404, 0.7328, 0.642], ["O", 0.0369, 0.6858, 0.5294], ["O", 0.4193, 0.5098, 0.8021], ["O", 0.9412, 0.803, 0.7599], ["O", 0.8521, 0.0495, 0.792], ["O", 0.6358, 0.5801, 0.9686], ["O", 0.9057, 0.5008, 0.6267], ["Al", 0.169, 0.1147, 0.5461], ["O", 0.7276, 0.2489, 0.7185], ["O", 0.3817, 0.9305, 0.7884], ["O", 0.4053, 0.0365, 0.6454], ["O", 0.3206, 0.217, 0.6742], ["O", 0.4442, 0.233, 0.9293], ["O", 0.6138, 0.2726, 0.646], ["O", 0.3978, 0.4025, 0.9784], ["O", 0.8449, 0.5618, 0.5426], ["O", 0.0961, 0.2482, 0.8127], ["Al", 0.134, 0.3563, 0.5652], ["Hf", 0.139, 0.1198, 0.7392], ["O", 0.7096, 0.2701, 0.5688], ["Hf", 0.1543, 0.6183, 0.5631], ["O", 0.397, 0.0041, 0.9459], ["O", 0.6297, 0.635, 0.4924], ["O", 0.8187, 0.6958, 0.7014], ["Hf", 0.8349, 0.4048, 0.572], ["O", 0.948, 0.1842, 0.9535], ["O", 0.2268, 0.4919, 0.6805], ["O", 0.3125, 0.8519, 0.8875], ["Hf", 0.2094, 0.5835, 0.7336], ["Hf", 0.4251, 0.102, 0.7073], ["O", 0.6541, 0.121, 0.9677], ["O", 0.2933, 0.7107, 0.5492], ["O", 0.0357, 0.3528, 0.6802], ["O", 0.0771, 0.9755, 0.761], ["O", 0.4826, 0.2471, 0.732], ["O", 0.112, 0.2155, 0.9015], ["O", 0.658, 0.0495, 0.6086], ["O", 0.1793, 0.2544, 0.6135], ["Hf", 0.4936, 0.8375, 0.8855], ["Hf", 0.8059, 0.8683, 0.7023], ["O", 0.4732, 0.4252, 0.6477], ["O", 0.851, 0.4884, 0.7122], ["O", 0.9806, 0.1926, 0.7467], ["Al", 0.2998, 0.9997, 0.9007], ["Hf", 0.0117, 0.061, 0.9132], ["Hf", 0.8928, 0.3262, 0.719], ["Hf", 0.3121, 0.3655, 0.6409], ["Hf", 0.9122, 0.6187, 0.7502], ["Hf", 0.5567, 0.9447, 0.642], ["O", 0.0505, 0.6071, 0.7026], ["O", 0.1061, 0.4756, 0.5288], ["O", 0.7043, 0.7101, 0.8901], ["O", 0.592, 0.0719, 0.6886], ["Hf", 0.9614, 0.9162, 0.8135], ["O", 0.6631, 0.1399, 0.486], ["O", 0.9712, 0.8948, 0.9217], ["Hf", 0.5905, 0.5819, 0.9064], ["Hf", 0.0064, 0.2191, 0.6341], ["O", 0.297, 0.1726, 0.7691]]}, "definitions": "The barrier for holes is the channel's valence edge less the insulator's, and that for electrons is the insulator's conduction edge less the channel's. By our own rule, the glass's valence edge passes over one filled level for every 20 anions, which in oxides usually puts it 0.2 to 0.7 eV under the highest, and with nitrogen can put it further. Its conduction edge passes over up to as many empty levels that are spread over fewer than ten atoms.", "run_times": ["r²SCAN and HSE06 on the channel's crystal in our DFT code (8 atoms): 28 s on 16 vCPUs (AMD EPYC).", "melt, quench and vibrations of the glass with PET-MAD, 6 runs (116 atoms): 1,861 to 2,797 s each on 4 vCPUs (AMD EPYC).", "r²SCAN relaxation of the glass in our DFT code, 6 runs (116 atoms): 190 to 754 s each on 16 vCPUs (AMD EPYC, Intel Xeon).", "levels of the glass in our DFT code, once with HSE06 and twice with dielectric-dependent PBE0, 6 runs (116 atoms): 586 to 992 s each on 16 vCPUs (AMD EPYC, Intel Xeon).", "melt and quench of the insulator on the channel with PET-MAD, 10 runs (245 atoms): 903 to 2,531 s each on 16 vCPUs (AMD EPYC, Intel Xeon).", "r²SCAN relaxation of the stack in our DFT code, 10 runs (245 atoms): 271 to 1,148 s each on 16 vCPUs (AMD EPYC, Intel Xeon)."]}